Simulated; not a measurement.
{"formula": "CaB5O8(OH)·H2O", "space_group": "P2_1/c", "property": "a calculation that gave no result", "of": {"calculation": "the study of a defect", "settings": {"put": "Ni", "on": "Ca", "light": true}}, "method": {"name": "the study of a defect, for the crystal as relaxed in r²SCAN+rVV10", "program": "VASP 6.6.1"}, "notes": ["The remaining notes are on the crystal's structure and ground state.", "The gap in r²SCAN+rVV10 is typically 20 to 30% too narrow, by our tests."], "structure": {"cell": {"a": 6.511, "b": 19.355, "c": 6.513, "beta": 119.4}, "sites": [["Ca", "4e", 0.1813, 0.1933, 0.0414], ["H", "4e", 0.1213, 0.0391, -0.0542], ["H", "4e", 0.1764, 0.5426, 0.093], ["H", "4e", 0.374, 0.0519, 0.1571], ["B", "4e", 0.0872, 0.155, 0.551], ["B", "4e", 0.2222, 0.6841, 0.3487], ["B", "4e", 0.3229, 0.6716, 0.0417], ["B", "4e", 0.3239, 0.0491, 0.6478], ["B", "4e", 0.4866, 0.6599, 0.7685], ["O", "4e", 0.0099, 0.1912, 0.3204], ["O", "4e", 0.0921, 0.6659, 0.8764], ["O", "4e", 0.1082, 0.0813, 0.5249], ["O", "4e", 0.2149, 0.0718, 0.0677], ["O", "4e", 0.2724, 0.6905, 0.5745], ["O", "4e", 0.3, 0.1884, 0.7257], ["O", "4e", 0.3337, 0.5217, 0.1632], ["O", "4e", 0.3902, 0.6721, 0.282], ["O", "4e", 0.4733, 0.5855, 0.7393], ["O", "4e", 0.5023, 0.6781, 0.9968]], "relaxed_in": "r²SCAN+rVV10", "starting_structure": "a measured one from the Crystallography Open Database"}, "ground_state": {"method": "r²SCAN+rVV10", "program": "our DFT code", "energy_above_hull_meV_per_atom": 8, "magnetic_order": "none"}, "notes_on_the_results": {"notes": ["It was stopped before it finished."]}, "run_times": {"this_calculation": ["Our DFT code, r²SCAN single point, 2 runs (76 atoms): 13 s (12 k-points) and 36 s (72 k-points) on 16 vCPUs (AMD EPYC).", "Our DFT code, r²SCAN single point with band energies, 4 runs (76 atoms): from 15 s (12 k-points, bands at 10 k-points) to 41 s (12 k-points, bands at 54 k-points) on 16 vCPUs (AMD EPYC), summing to 97 s.", "Our DFT code, HSE06 single point with band energies (76 atoms, 9 k-points, bands at 1 k-point): 2.4 min on 32 vCPUs (AMD EPYC).", "Our DFT code, r²SCAN DFPT Γ-point phonons, permittivity and Born charges with their ground state (76 atoms, 12 k-points, further k-points of its own for the field's response): 4.3 min on 16 vCPUs (AMD EPYC).", "pydefect, finite-size charge corrections, 4 runs: 2 to 4 s each on 4 vCPUs, summing to 14 s."]}}